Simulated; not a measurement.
{"formula": "CaLa2HfO6", "space_group": "P2_1/c", "property": "electronic permittivity and Born charges", "method": {"name": "HSE06 perturbation theory, with the ions held, on the structure from r²SCAN", "program": "dft", "known_error": "In our tests of HSE06 on 19 crystals without moments, the electronic permittivity was typically 2% from the measured one, and at worst 35% too low."}, "notes": ["The indices and the reflectance, at normal incidence, hold well below the gap and above the vibrations, and the polarisability is by Clausius and Mossotti's relation. A single permittivity is a mean over directions, and the single index and the reflectance follow from the mean electronic permittivity. The principal indices are listed lowest first, and the birefringence is their spread.", "Tensors have x along a and y in the plane of a and b, and a Born tensor is that of the atom at its site's listed position, with a row for each direction of the field. An element's sites are numbered in the structure's order.", "The structure's stability wasn't tested in HSE06.", "The values leave out spin–orbit coupling.", "The remaining notes are on the crystal's structure and ground state.", "The gap in r²SCAN is typically 20 to 30% too narrow, by our tests."], "structure": {"cell": {"a": 5.784, "b": 6.003, "c": 10.135, "beta": 124.63}, "sites": [["Ca", "2a", 0, 0, 0], ["La", "4e", 0.2316, 0.0513, 0.7469], ["Hf", "2d", 0.5, 0, 0.5], ["O", "4e", 0.1504, 0.1834, 0.4423], ["O", "4e", 0.25, 0.7121, 0.4301], ["O", "4e", 0.3859, 0.0534, 0.2655]], "relaxed_in": "r²SCAN", "starting_structure": "a calculated one from the Open Quantum Materials Database"}, "values": {"electronic_permittivity": 3.99, "refractive_index": 2.0, "principal_refractive_indices": [1.968, 2.005, 2.021], "birefringence": 0.053, "reflectance_below_the_gap": 0.111, "electronic_polarisability_Å3_per_formula_unit": 17.3, "electronic_permittivity_tensor": [[4.08, 0, 0.04], [0, 4.02, 0], [0.04, 0, 3.88]], "born_charges_e": [{"site": "Ca", "mean": 2.52, "tensor": [[2.5, 0.1, -0.11], [0.06, 2.59, 0.11], [-0.04, 0.11, 2.47]]}, {"site": "La", "mean": 4.08, "tensor": [[4.31, 0.32, 0.15], [0.12, 4.19, -0.01], [-0.06, 0.18, 3.74]]}, {"site": "Hf", "mean": 4.89, "tensor": [[5.01, 0.04, -0.1], [0.45, 4.79, -0.19], [0.5, 0, 4.87]]}, {"site": "O1", "mean": -2.57, "tensor": [[-2.92, 0.24, -0.28], [0.24, -2.49, 0.01], [-0.33, -0.07, -2.3]]}, {"site": "O2", "mean": -2.59, "tensor": [[-2.36, -0.22, -0.18], [-0.25, -3.12, -0.53], [-0.2, -0.58, -2.29]]}, {"site": "O3", "mean": -2.62, "tensor": [[-2.78, 0.46, 0.42], [0.42, -2.27, 0.23], [0.37, 0.23, -2.82]]}]}, "ground_state": {"method": "r²SCAN", "program": "dft", "energy_above_hull_meV_per_atom": 0, "magnetic_order": "none"}, "run_times": {"this_property": ["HSE06 single point (20 atoms, 8 k-points): 8 s on 16 vCPUs (AMD EPYC).", "HSE06 DFPT permittivity and Born charges with their ground state (20 atoms, 8 k-points, further k-points of its own for the field's response): 2.4 min on 16 vCPUs (Intel Xeon).", "Together these used 41 vCPU-minutes."]}}